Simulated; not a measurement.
{"formula": "Ag3InGa2Se6", "space_group": "I-4", "property": "surface energy and band edges", "of": {"face": "(1 0 5)", "terminations": ["Se, with Ga at 0.13 Å and Se at 0.34 Å beneath it as cut", "AgSe, with Ag at 0.30 Å beneath it as cut"]}, "method": {"name": "r²SCAN+rVV10 on a slab, with HSE06 for the band edges that are marked so", "program": "dft", "known_error": "In our tests on ten faces, ionisation energies were on average 0.4 eV off in HSE06 and 0.8 in r²SCAN, and up to 1.1 and 1.7 too low (MgO), and seven faces' affinities 0.3 and 0.4 eV off on average, and up to 0.9 and 1.2; the surface energy is untested."}, "notes": ["The cut breaks 5.1 Ag–Se (2.62 to 2.65 Å), 2.9 Ga–Se (2.41 to 2.42 Å) and 0.7 In–Se (2.59 Å) bonds per nm², for the two new faces together.", "The slab's two sides differ, so its energy and stress are their means, and any pair of numbers is in the order of the terminations.", "The slab is bare and stoichiometric. A learned potential (PET-OMat) chose its cut and starting positions, from which r²SCAN+rVV10 relaxed it, with its middle held. A reconstruction may have been missed.", "The remaining notes are on the crystal's structure and ground state.", "r²SCAN+rVV10 puts Cu's and Ag's filled d levels too high, so such a compound's gap is typically 0.6 to 1.1 eV too narrow, and can close."], "caution": "Some of these results are doubtful; see the notes after them.", "values": {"mean_surface_energy_J_per_m2": 0.5, "ionisation_energy_eV": [5.67, 5.58], "electron_affinity_eV": [4.99, 4.9], "ionisation_energy_hse06_eV": [6.02, 5.92], "electron_affinity_hse06_eV": [4.76, 4.65], "mean_tensile_surface_stress_averaged_over_directions_N_per_m": 0.3, "outer_atoms_move_out_from_slab_middle_A": [{"Se": -0.2}, {"Se": 0.27, "Ag": -0.78}]}, "structure": {"cell": {"a": 6.027, "c": 33.686}, "sites": [["Ag", "2a", 0, 0, 0], ["Ag", "2c", 0, 0.5, 0.25], ["Ag", "4e", 0, 0, 0.3364], ["Ag", "4f", 0, 0.5, 0.5798], ["In", "4e", 0, 0, 0.166], ["Ga", "2b", 0, 0, 0.5], ["Ga", "2d", 0, 0.5, 0.75], ["Ga", "4f", 0, 0.5, 0.0804], ["Se", "8g", 0.2189, 0.2512, 0.46], ["Se", "8g", 0.229, 0.2606, 0.1204], ["Se", "8g", 0.2341, 0.2666, 0.7904]], "relaxed_in": "r²SCAN+rVV10", "starting_structure": "a calculated one from the Materials Project", "slab": {"atoms": 120, "thickness_A": 22.5, "surface_cell": {"a": 6.03, "b": 22.8, "gamma": 97.6}}}, "ground_state": {"method": "r²SCAN+rVV10", "program": "dft", "energy_above_hull_meV_per_atom": 1, "magnetic_order": "none"}, "notes_on_the_results": {"notes": ["Relaxing moves Ag atoms by up to 1.3 Å, so the values are of a face that has rearranged, and may no longer end as it was cut.", "Another cut of this face gives 0.5 J/m², as the mean of its two sides."]}, "run_times": {"this_property": ["The learned potential PET-OMat, first guess at the structure, which DFT may not use (24 atoms): 14 s on 4 vCPUs (AMD EPYC).", "The learned potential PET-OMat, screening and relaxations of candidate slabs, 4 runs: from 55 s (at most 128 atoms, 1 face) to 6.1 min (at most 128 atoms, 12 faces) on 16 vCPUs, summing to 12 min.", "r²SCAN+rVV10 single point, 18 runs (cell with vacuum): from 24 s (48 atoms, 3 k-points) to 11 min (120 atoms, 10 k-points) on 16 vCPUs, summing to 74 min.", "r²SCAN+rVV10 single point, 4 runs: from 1.8 min (24 atoms, 64 k-points) to 6.2 min (48 atoms, 10 k-points, cell with vacuum) on 4 vCPUs, summing to 15 min.", "r²SCAN+rVV10 single point (48 atoms, 10 k-points, cell with vacuum): 5 s on one H100 GPU.", "r²SCAN+rVV10 relaxation in a fixed cell (48 atoms, 8 k-points, cell with vacuum, 5 steps): 90 s on 16 vCPUs (AMD EPYC).", "r²SCAN+rVV10 relaxation in a fixed cell (48 atoms, 8 k-points, cell with vacuum, 5 steps): 6 s on one H100 GPU.", "r²SCAN+rVV10 relaxation in a fixed cell, 8 runs (cell with vacuum): from 3.3 min (72 atoms, 6 k-points, 6 steps) to 14 min (120 atoms, 6 k-points, 6 steps) on 16 vCPUs (Intel Xeon), summing to 59 min.", "r²SCAN+rVV10 single point with band energies, 6 runs: from 38 s (24 atoms, 49 k-points, bands at 1 k-point) to 21 min (120 atoms, 8 k-points, bands at 17 k-points, cell with vacuum) on 16 vCPUs (Intel Xeon), summing to 60 min.", "r²SCAN+rVV10 single point with band energies (24 atoms, 25 k-points, bands at 1 k-point): 45 s on 4 vCPUs (Intel Xeon).", "HSE06 single point (24 atoms, 25 k-points): 70 s on 32 vCPUs (Intel Xeon).", "HSE06 single point, 5 runs (cell with vacuum): from 4.0 min (72 atoms, 2 k-points) to 12 min (72 atoms, 3 k-points) on 16 vCPUs (Intel Xeon), summing to 32 min.", "Together these used 65 vCPU-hours and 11 s of an H100.", "These runs were for 5 cuts of its faces together."]}}